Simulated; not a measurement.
{"material": "amorphous B₂Hf₂O₇ on SiGe₃", "family": "amorphous insulators on silicon, germanium and other cubic channels", "design": {"channel": "SiGe3", "host": "Hf", "guest": "B", "share": 0.5, "nitrogen": 0}, "what": "one periodic stack of amorphous B₂Hf₂O₇ and SiGe₃(001), with two interfaces", "formula": "Hf24B24Ge64O100Si24", "method": "A stack is periodic, with two abrupt interfaces on SiGe₃(001), and has no native oxide, interlayer, hydrogen or fixed charge. The insulator has just enough extra anions to take the electrons of the faces' cut bonds. The channel is an unstrained, ordered cell of eight atoms, and not a random alloy. The insulator was melted and quenched between the faces by the learned potential PET-MAD, with every mass set to 25 u, under restraints that keep the channel whole, its back bonds free of anions, the anions apart and the film unpolarised. Then r²SCAN relaxed it for up to about eight steps at one k-point, with the channel's inner planes held, and lined up the two sides by the potentials at their atoms. The insulator's edges are medians over 6 cells of the glass alone, which PET-MAD quenched and r²SCAN relaxed. They are from PBE0 with 1/ε∞ of exact exchange, in one snapshot of PET-MAD's zero-point and 300 K vibrations. The channel's edges are HSE06's at r²SCAN's lattice, with the valence edge raised as spin–orbit coupling raises r²SCAN's. The code is our DFT code, but for the channel's lattice and spin–orbit shift and the glass's ε∞, which are VASP's.", "check_against_measurements": {"summary": "This method failed its check, against internal photoemission from one group on 12 channels and photoemission from seven groups on silicon. Between channels, a change in the insulator's conduction edge over the channel's valence edge was 0.68 eV off (root mean square), where 0.5 was allowed and predicting no change gives 0.70. A change of insulator was 0.69 eV off for electrons, against 0.64, and 0.87 for holes, against 0.92. Without silica, both were about twice as far off as predicting no change. Against internal photoemission, the conduction edges of insulators other than silica lay 0.5 eV too low on silicon, on average, and 0.5 eV too high on germanium. Barriers for holes were 0.7 eV too high on average, and Al₂O₃'s and HfO₂'s on silicon 0.9 to 2.3 eV too high. Nine of the alloy channels weren't compared, SiGe among them. The channel's gap, which the barrier for electrons subtracts, is unchecked, as are the density, the permittivity and the bonds.", "properties": {}}, "caveats": ["The potential feels no long-range field, and it sets where the ions near the interface end up, and so the interface's dipole. Melting eight pairs again in r²SCAN moved their mean barriers by up to 0.7 eV, and the standard errors leave that out.", "A stack has a gap if r²SCAN gives it over 0.3 eV at its one k-point. The others are averaged in, and the mean is unsound if they are the majority.", "By our own rule, a cell is partly crystallised if its cations' strongest Bragg peak is over half a perfect crystal's. Glassy ones have 0.15 to 0.4 of it, and some lie between.", "The hybrid's gaps of these glasses can miss those of real films by about 2 eV either way. Silica's is 9.9 eV against a measured 8.9 (Afanas'ev and Stesmans, 2000)."], "this_stack": {"electron_barrier_ev": 2.186, "hole_barrier_ev": 4.32, "r2scan_gap_at_one_k_point_ev": 1.289}, "mean_of_all_stacks": {"electron_barrier_ev": 2.792, "hole_barrier_ev": 3.714, "percent_with_a_gap": 90.0}, "partly_crystallised": false, "strongest_bragg_peak_of_the_cations": 0.142, "mean_atom_of_the_channel_faces": {"bonds_to_insulator_anions": 2.062, "bonds_to_insulator_cations": 0.0, "bonds_along_the_face": 0.0, "share_with_under_four_bonds": 0.0}, "largest_force_left_ev_angstrom": 0.103, "quench_ps": 13.8, "structure_from_learned_potential": {"lattice_angstrom": [[11.229, 0.0, 0.0], [0.0, 11.229, 0.0], [0.0, 0.0, 32.078]], "sites_fractional": [["Ge", 0.0338, 0.0292, 0.434], ["Ge", 0.239, 0.2406, 0.4295], ["Ge", 0.9893, 0.4817, 0.4317], ["Ge", 0.2641, 0.7638, 0.4339], ["Ge", 0.4741, 0.9717, 0.437], ["Ge", 0.7658, 0.257, 0.4467], ["Ge", 0.5276, 0.5166, 0.4347], ["Ge", 0.7244, 0.7378, 0.4376], ["Ge", 0.38, 0.1196, 0.3917], ["Ge", 0.3767, 0.6202, 0.3927], ["Ge", 0.8736, 0.1283, 0.3962], ["Ge", 0.8688, 0.6284, 0.394], ["Si", 0.1276, 0.3773, 0.3878], ["Si", 0.1323, 0.8818, 0.3912], ["Si", 0.6443, 0.3756, 0.396], ["Si", 0.6222, 0.8767, 0.3931], ["Si", 0.2524, 0.0014, 0.3486], ["Si", 0.2519, 0.5014, 0.3491], ["Si", 0.7498, 0.0007, 0.3525], ["Si", 0.7522, 0.5, 0.3502], ["Ge", 0.9973, 0.2495, 0.3497], ["Ge", 0.0018, 0.7534, 0.3516], ["Ge", 0.509, 0.2547, 0.3526], ["Ge", 0.5008, 0.7511, 0.35], ["Ge", 0.1264, 0.1236, 0.3063], ["Ge", 0.3736, 0.3764, 0.3063], ["Ge", 0.1264, 0.6236, 0.3063], ["Ge", 0.3736, 0.8764, 0.3063], ["Ge", 0.6264, 0.1236, 0.3063], ["Ge", 0.8736, 0.3764, 0.3063], ["Ge", 0.6264, 0.6236, 0.3063], ["Ge", 0.8736, 0.8764, 0.3063], ["Ge", 0.0014, 0.9986, 0.2616], ["Ge", 0.2486, 0.2514, 0.2616], ["Ge", 0.0014, 0.4986, 0.2616], ["Ge", 0.2486, 0.7514, 0.2616], ["Ge", 0.5014, 0.9986, 0.2616], ["Ge", 0.7486, 0.2514, 0.2616], ["Ge", 0.5014, 0.4986, 0.2616], ["Ge", 0.7486, 0.7514, 0.2616], ["Ge", 0.3736, 0.1236, 0.2178], ["Ge", 0.3736, 0.6236, 0.2178], ["Ge", 0.8736, 0.1236, 0.2178], ["Ge", 0.8736, 0.6236, 0.2178], ["Si", 0.1264, 0.3764, 0.2178], ["Si", 0.1264, 0.8764, 0.2178], ["Si", 0.6264, 0.3764, 0.2178], ["Si", 0.6264, 0.8764, 0.2178], ["Si", 0.2486, 0.9986, 0.175], ["Si", 0.2486, 0.4986, 0.175], ["Si", 0.7486, 0.9986, 0.175], ["Si", 0.7486, 0.4986, 0.175], ["Ge", 0.0014, 0.2514, 0.175], ["Ge", 0.0014, 0.7514, 0.175], ["Ge", 0.5014, 0.2514, 0.175], ["Ge", 0.5014, 0.7514, 0.175], ["Ge", 0.1264, 0.1236, 0.1313], ["Ge", 0.3736, 0.3764, 0.1313], ["Ge", 0.1264, 0.6236, 0.1313], ["Ge", 0.3736, 0.8764, 0.1313], ["Ge", 0.6264, 0.1236, 0.1313], ["Ge", 0.8736, 0.3764, 0.1313], ["Ge", 0.6264, 0.6236, 0.1313], ["Ge", 0.8736, 0.8764, 0.1313], ["Ge", 0.0069, 0.9963, 0.0846], ["Ge", 0.2511, 0.2503, 0.0834], ["Ge", 0.0018, 0.5001, 0.0863], ["Ge", 0.2533, 0.7472, 0.0872], ["Ge", 0.5043, 0.9977, 0.0876], ["Ge", 0.7567, 0.2432, 0.0887], ["Ge", 0.504, 0.4938, 0.0852], ["Ge", 0.7533, 0.748, 0.0853], ["Ge", 0.3824, 0.117, 0.0416], ["Ge", 0.3712, 0.6168, 0.0426], ["Ge", 0.8776, 0.1225, 0.0424], ["Ge", 0.8773, 0.6209, 0.0402], ["Si", 0.1272, 0.3845, 0.0414], ["Si", 0.1406, 0.8744, 0.0426], ["Si", 0.6381, 0.365, 0.0462], ["Si", 0.6337, 0.8804, 0.0446], ["Si", 0.2892, 0.9678, 0.9994], ["Si", 0.2268, 0.524, 0.997], ["Si", 0.742, 0.012, 0.9997], ["Si", 0.7686, 0.4687, 0.0026], ["Ge", 0.981, 0.2751, 0.0002], ["Ge", 0.0264, 0.7378, 0.9991], ["Ge", 0.54, 0.2198, 0.0012], ["Ge", 0.4917, 0.7636, 0.0053], ["O", 0.2932, 0.4026, 0.8705], ["O", 0.5865, 0.8888, 0.7685], ["O", 0.4414, 0.2254, 0.7809], ["O", 0.8245, 0.7705, 0.6119], ["Hf", 0.051, 0.975, 0.6954], ["B", 0.3815, 0.3811, 0.495], ["O", 0.8588, 0.718, 0.6831], ["O", 0.2379, 0.9983, 0.5743], ["O", 0.1031, 0.46, 0.5549], ["O", 0.3451, 0.4391, 0.6381], ["O", 0.9914, 0.7207, 0.841], ["Hf", 0.8969, 0.8786, 0.5216], ["O", 0.4693, 0.8943, 0.836], ["B", 0.6903, 0.9336, 0.5723], ["O", 0.617, 0.1233, 0.8291], ["O", 0.5061, 0.0267, 0.4875], ["B", 0.9331, 0.3935, 0.7977], ["O", 0.9602, 0.8831, 0.6514], ["O", 0.2982, 0.4591, 0.96], ["B", 0.029, 0.0079, 0.7921], ["Hf", 0.0581, 0.2559, 0.7477], ["O", 0.9189, 0.2718, 0.794], ["O", 0.9742, 0.9923, 0.9142], ["O", 0.988, 0.8122, 0.9529], ["O", 0.6447, 0.1079, 0.9827], ["O", 0.8918, 0.2236, 0.6257], ["Hf", 0.6694, 0.4724, 0.7885], ["O", 0.4873, 0.2753, 0.8636], ["B", 0.0691, 0.4615, 0.6945], ["B", 0.7093, 0.9002, 0.7743], ["Hf", 0.7755, 0.1544, 0.7963], ["B", 0.8814, 0.794, 0.6479], ["O", 0.2423, 0.1121, 0.6916], ["O", 0.9865, 0.9667, 0.4803], ["O", 0.2685, 0.6089, 0.5689], ["Hf", 0.2868, 0.9135, 0.8276], ["O", 0.6652, 0.7578, 0.8739], ["O", 0.1714, 0.6936, 0.7616], ["Hf", 0.3758, 0.5412, 0.8391], ["O", 0.7843, 0.987, 0.5536], ["Hf", 0.1096, 0.1216, 0.5796], ["B", 0.5867, 0.2422, 0.8429], ["O", 0.8524, 0.4584, 0.5561], ["O", 0.1846, 0.7893, 0.5688], ["O", 0.952, 0.4305, 0.702], ["O", 0.1133, 0.5684, 0.6857], ["O", 0.8155, 0.9417, 0.9648], ["O", 0.6715, 0.5299, 0.971], ["O", 0.4987, 0.2858, 0.9544], ["Hf", 0.1207, 0.0954, 0.9201], ["O", 0.3404, 0.7226, 0.8108], ["O", 0.9646, 0.1692, 0.6962], ["O", 0.9022, 0.3638, 0.4557], ["B", 0.1572, 0.9099, 0.5685], ["Hf", 0.2466, 0.6909, 0.6965], ["O", 0.0408, 0.51, 0.4835], ["B", 0.5115, 0.7537, 0.668], ["Hf", 0.2753, 0.2693, 0.6664], ["B", 0.7551, 0.7636, 0.9013], ["O", 0.8561, 0.4808, 0.809], ["O", 0.8669, 0.3795, 0.9821], ["O", 0.6738, 0.8121, 0.5638], ["B", 0.6615, 0.6427, 0.9543], ["B", 0.8044, 0.5275, 0.5864], ["Hf", 0.1146, 0.6317, 0.5253], ["O", 0.6419, 0.1496, 0.4531], ["B", 0.2388, 0.6697, 0.7955], ["O", 0.697, 0.1786, 0.6502], ["O", 0.6114, 0.991, 0.5977], ["O", 0.0502, 0.0941, 0.6381], ["O", 0.3431, 0.9528, 0.7645], ["O", 0.7913, 0.2603, 0.5072], ["B", 0.2461, 0.7067, 0.5939], ["Hf", 0.4114, 0.396, 0.918], ["O", 0.1994, 0.6995, 0.4778], ["O", 0.5127, 0.0779, 0.7229], ["O", 0.2167, 0.2582, 0.6068], ["O", 0.846, 0.8459, 0.8976], ["O", 0.832, 0.5152, 0.6271], ["O", 0.7217, 0.2422, 0.748], ["Hf", 0.2633, 0.4271, 0.5812], ["O", 0.4165, 0.7937, 0.6924], ["B", 0.9173, 0.7491, 0.7215], ["B", 0.9049, 0.8988, 0.937], ["O", 0.1732, 0.9211, 0.8775], ["O", 0.3564, 0.5651, 0.7161], ["Hf", 0.6096, 0.2269, 0.7], ["O", 0.3664, 0.3778, 0.5373], ["B", 0.9629, 0.1689, 0.6541], ["O", 0.475, 0.446, 0.4804], ["O", 0.442, 0.2889, 0.6853], ["O", 0.3719, 0.4119, 0.7961], ["Hf", 0.7989, 0.5164, 0.6868], ["Hf", 0.4755, 0.4812, 0.6832], ["B", 0.5874, 0.1165, 0.4894], ["O", 0.3709, 0.8633, 0.4543], ["O", 0.7165, 0.5577, 0.7406], ["O", 0.6749, 0.3178, 0.8277], ["O", 0.4464, 0.0015, 0.6449], ["O", 0.9306, 0.6546, 0.7467], ["O", 0.1926, 0.2391, 0.7826], ["O", 0.7536, 0.8093, 0.797], ["O", 0.1328, 0.6253, 0.9815], ["O", 0.6538, 0.4074, 0.6795], ["O", 0.562, 0.7101, 0.9592], ["Hf", 0.0028, 0.8875, 0.8596], ["Hf", 0.2968, 0.2493, 0.8324], ["O", 0.3489, 0.0768, 0.8317], ["O", 0.9387, 0.0288, 0.8209], ["Hf", 0.0192, 0.6105, 0.7962], ["O", 0.5448, 0.6366, 0.666], ["O", 0.0368, 0.2234, 0.5385], ["O", 0.1964, 0.5825, 0.8218], ["O", 0.0442, 0.2168, 0.9549], ["B", 0.7693, 0.213, 0.6184], ["O", 0.2994, 0.3233, 0.4711], ["O", 0.6083, 0.1684, 0.5271], ["O", 0.7244, 0.6141, 0.5743], ["O", 0.5748, 0.8319, 0.6438], ["O", 0.0424, 0.9498, 0.5622], ["O", 0.136, 0.1401, 0.4525], ["O", 0.1461, 0.3578, 0.6994], ["O", 0.2614, 0.7106, 0.6345], ["O", 0.1793, 0.1894, 0.8742], ["O", 0.9582, 0.8583, 0.73], ["O", 0.7337, 0.243, 0.5793], ["B", 0.7125, 0.2213, 0.5383], ["O", 0.6234, 0.627, 0.4562], ["O", 0.7594, 0.0066, 0.7648], ["O", 0.1985, 0.8775, 0.6965], ["O", 0.7595, 0.6857, 0.9341], ["O", 0.3855, 0.868, 0.9847], ["O", 0.9721, 0.7217, 0.5336], ["B", 0.7359, 0.7291, 0.5855], ["B", 0.4495, 0.3432, 0.7739], ["Hf", 0.9587, 0.3713, 0.5207], ["O", 0.0417, 0.4281, 0.7824], ["Hf", 0.587, 0.7694, 0.8206], ["O", 0.04, 0.0699, 0.7559], ["O", 0.2396, 0.0351, 0.959], ["O", 0.4683, 0.5407, 0.8912], ["O", 0.1077, 0.9201, 0.803], ["B", 0.5412, 0.9434, 0.6286], ["O", 0.5522, 0.5889, 0.8124], ["Hf", 0.3648, 0.9763, 0.6999], ["O", 0.7873, 0.812, 0.479], ["O", 0.536, 0.3967, 0.7499], ["Hf", 0.4859, 0.0422, 0.7864]]}, "structure_after_r2scan": {"lattice_angstrom": [[11.229, 0.0, 0.0], [0.0, 11.229, 0.0], [0.0, 0.0, 32.078]], "sites_fractional": [["Ge", 0.0244, 0.0254, 0.4334], ["Ge", 0.2299, 0.235, 0.4327], ["Ge", 0.982, 0.4812, 0.4291], ["Ge", 0.2591, 0.7652, 0.4332], ["Ge", 0.469, 0.9686, 0.4365], ["Ge", 0.756, 0.2583, 0.4439], ["Ge", 0.5202, 0.5122, 0.4323], ["Ge", 0.713, 0.7316, 0.4389], ["Ge", 0.3745, 0.1207, 0.3934], ["Ge", 0.3697, 0.6198, 0.3929], ["Ge", 0.8688, 0.1275, 0.3958], ["Ge", 0.8635, 0.63, 0.3944], ["Si", 0.1262, 0.3747, 0.3894], ["Si", 0.1279, 0.8817, 0.3913], ["Si", 0.6386, 0.3769, 0.394], ["Si", 0.6185, 0.8734, 0.3938], ["Si", 0.2505, 0.001, 0.3487], ["Si", 0.249, 0.4985, 0.3489], ["Si", 0.7469, 0.9982, 0.352], ["Si", 0.7509, 0.5, 0.3493], ["Ge", 0.9958, 0.2484, 0.3496], ["Ge", 0.9998, 0.7524, 0.3511], ["Ge", 0.5051, 0.2524, 0.352], ["Ge", 0.4981, 0.7488, 0.3498], ["Ge", 0.1264, 0.1236, 0.3063], ["Ge", 0.3736, 0.3764, 0.3063], ["Ge", 0.1264, 0.6236, 0.3063], ["Ge", 0.3736, 0.8764, 0.3063], ["Ge", 0.6264, 0.1236, 0.3063], ["Ge", 0.8736, 0.3764, 0.3063], ["Ge", 0.6264, 0.6236, 0.3063], ["Ge", 0.8736, 0.8764, 0.3063], ["Ge", 0.0014, 0.9986, 0.2616], ["Ge", 0.2486, 0.2514, 0.2616], ["Ge", 0.0014, 0.4986, 0.2616], ["Ge", 0.2486, 0.7514, 0.2616], ["Ge", 0.5014, 0.9986, 0.2616], ["Ge", 0.7486, 0.2514, 0.2616], ["Ge", 0.5014, 0.4986, 0.2616], ["Ge", 0.7486, 0.7514, 0.2616], ["Ge", 0.3736, 0.1236, 0.2178], ["Ge", 0.3736, 0.6236, 0.2178], ["Ge", 0.8736, 0.1236, 0.2178], ["Ge", 0.8736, 0.6236, 0.2178], ["Si", 0.1264, 0.3764, 0.2178], ["Si", 0.1264, 0.8764, 0.2178], ["Si", 0.6264, 0.3764, 0.2178], ["Si", 0.6264, 0.8764, 0.2178], ["Si", 0.2486, 0.9986, 0.175], ["Si", 0.2486, 0.4986, 0.175], ["Si", 0.7486, 0.9986, 0.175], ["Si", 0.7486, 0.4986, 0.175], ["Ge", 0.0014, 0.2514, 0.175], ["Ge", 0.0014, 0.7514, 0.175], ["Ge", 0.5014, 0.2514, 0.175], ["Ge", 0.5014, 0.7514, 0.175], ["Ge", 0.1264, 0.1236, 0.1313], ["Ge", 0.3736, 0.3764, 0.1313], ["Ge", 0.1264, 0.6236, 0.1313], ["Ge", 0.3736, 0.8764, 0.1313], ["Ge", 0.6264, 0.1236, 0.1313], ["Ge", 0.8736, 0.3764, 0.1313], ["Ge", 0.6264, 0.6236, 0.1313], ["Ge", 0.8736, 0.8764, 0.1313], ["Ge", 0.0044, 0.9979, 0.0852], ["Ge", 0.249, 0.252, 0.084], ["Ge", 0.9989, 0.5023, 0.0865], ["Ge", 0.2513, 0.7482, 0.0874], ["Ge", 0.5006, 0.0012, 0.0876], ["Ge", 0.7541, 0.2445, 0.0888], ["Ge", 0.5015, 0.4955, 0.0858], ["Ge", 0.7505, 0.7505, 0.0858], ["Ge", 0.3774, 0.1206, 0.0405], ["Ge", 0.3688, 0.6176, 0.0422], ["Ge", 0.873, 0.1216, 0.0421], ["Ge", 0.8721, 0.6232, 0.0402], ["Si", 0.1231, 0.3846, 0.0416], ["Si", 0.1356, 0.8753, 0.0429], ["Si", 0.6332, 0.3665, 0.0465], ["Si", 0.6294, 0.8824, 0.0449], ["Si", 0.2836, 0.9674, 0.0002], ["Si", 0.219, 0.5274, 0.9983], ["Si", 0.7329, 0.0149, 0.0], ["Si", 0.7645, 0.4696, 0.0037], ["Ge", 0.9758, 0.2759, 0.0014], ["Ge", 0.0198, 0.7411, 0.9998], ["Ge", 0.5344, 0.2258, 0.0007], ["Ge", 0.4882, 0.7662, 0.0062], ["O", 0.2728, 0.4079, 0.8709], ["O", 0.5633, 0.8944, 0.7644], ["O", 0.4179, 0.2335, 0.7807], ["O", 0.7888, 0.7778, 0.6069], ["Hf", 0.0105, 0.9878, 0.6913], ["B", 0.3689, 0.3755, 0.4941], ["O", 0.8206, 0.7317, 0.6789], ["O", 0.2176, 0.0114, 0.5705], ["O", 0.0841, 0.4659, 0.5526], ["O", 0.3138, 0.4536, 0.6361], ["O", 0.9662, 0.7293, 0.8357], ["Hf", 0.8737, 0.8848, 0.5216], ["O", 0.4488, 0.8926, 0.8319], ["B", 0.6493, 0.9434, 0.5716], ["O", 0.5921, 0.13, 0.827], ["O", 0.4979, 0.0288, 0.4868], ["B", 0.9121, 0.3975, 0.7884], ["O", 0.9216, 0.896, 0.6468], ["O", 0.287, 0.4633, 0.96], ["B", 0.0033, 0.0154, 0.7896], ["Hf", 0.0501, 0.2553, 0.7437], ["O", 0.9013, 0.2755, 0.7877], ["O", 0.9578, 0.9934, 0.9135], ["O", 0.9746, 0.8135, 0.9532], ["O", 0.6388, 0.1134, 0.9825], ["O", 0.8586, 0.2354, 0.6232], ["Hf", 0.643, 0.4731, 0.7843], ["O", 0.4645, 0.2779, 0.8634], ["B", 0.0346, 0.4762, 0.6894], ["B", 0.6841, 0.9153, 0.7711], ["Hf", 0.7511, 0.1702, 0.7943], ["B", 0.8431, 0.8066, 0.6428], ["O", 0.2036, 0.1405, 0.6954], ["O", 0.9612, 0.967, 0.4786], ["O", 0.2433, 0.6191, 0.5691], ["Hf", 0.2646, 0.9177, 0.8253], ["O", 0.6516, 0.7614, 0.8707], ["O", 0.1403, 0.7025, 0.76], ["Hf", 0.3487, 0.548, 0.839], ["O", 0.7491, 0.9862, 0.5532], ["Hf", 0.0871, 0.1326, 0.5759], ["B", 0.5639, 0.2465, 0.8423], ["O", 0.8308, 0.4768, 0.5523], ["O", 0.1662, 0.8026, 0.5668], ["O", 0.9158, 0.4514, 0.6929], ["O", 0.0835, 0.5834, 0.6832], ["O", 0.8005, 0.9417, 0.964], ["O", 0.6674, 0.5303, 0.9718], ["O", 0.489, 0.294, 0.9541], ["Hf", 0.1087, 0.0898, 0.9211], ["O", 0.3033, 0.727, 0.8113], ["O", 0.9318, 0.1756, 0.693], ["O", 0.8934, 0.364, 0.4539], ["B", 0.1373, 0.9223, 0.5659], ["Hf", 0.2137, 0.7062, 0.695], ["O", 0.0234, 0.5185, 0.4817], ["B", 0.4777, 0.7748, 0.6687], ["Hf", 0.2453, 0.2868, 0.6624], ["B", 0.7408, 0.7619, 0.8986], ["O", 0.835, 0.4825, 0.8023], ["O", 0.8623, 0.3804, 0.9828], ["O", 0.621, 0.8232, 0.5659], ["B", 0.6543, 0.6406, 0.9536], ["B", 0.7705, 0.542, 0.5804], ["Hf", 0.0964, 0.6405, 0.5229], ["O", 0.6398, 0.1451, 0.4528], ["B", 0.2048, 0.6722, 0.7944], ["O", 0.6642, 0.1997, 0.6493], ["O", 0.5736, 0.0084, 0.5967], ["O", 0.0225, 0.1103, 0.6342], ["O", 0.3176, 0.9625, 0.7625], ["O", 0.7698, 0.2771, 0.5066], ["B", 0.2214, 0.7194, 0.5926], ["Hf", 0.3963, 0.4005, 0.9177], ["O", 0.1875, 0.7058, 0.4773], ["O", 0.4818, 0.0925, 0.7211], ["O", 0.1966, 0.2681, 0.6026], ["O", 0.8314, 0.8451, 0.8968], ["O", 0.7846, 0.5284, 0.6221], ["O", 0.6897, 0.2678, 0.7485], ["Hf", 0.2441, 0.4373, 0.5772], ["O", 0.3805, 0.8121, 0.6924], ["B", 0.8802, 0.7625, 0.7172], ["B", 0.8911, 0.8987, 0.9371], ["O", 0.1517, 0.9225, 0.8751], ["O", 0.3236, 0.5799, 0.7143], ["Hf", 0.5762, 0.2459, 0.6993], ["O", 0.3612, 0.4038, 0.5359], ["B", 0.9315, 0.1807, 0.6508], ["O", 0.4626, 0.4166, 0.4718], ["O", 0.4086, 0.3041, 0.684], ["O", 0.347, 0.4196, 0.796], ["Hf", 0.7625, 0.535, 0.6818], ["Hf", 0.4419, 0.4988, 0.6806], ["B", 0.5759, 0.121, 0.488], ["O", 0.3675, 0.8603, 0.4548], ["O", 0.6868, 0.5674, 0.7385], ["O", 0.6526, 0.3239, 0.8286], ["O", 0.4073, 0.0207, 0.6442], ["O", 0.8993, 0.6686, 0.7423], ["O", 0.1694, 0.2444, 0.7847], ["O", 0.7351, 0.8286, 0.7944], ["O", 0.1259, 0.6289, 0.9821], ["O", 0.6165, 0.4245, 0.6773], ["O", 0.558, 0.7112, 0.9599], ["Hf", 0.9791, 0.8942, 0.8573], ["Hf", 0.2776, 0.252, 0.834], ["O", 0.3317, 0.0788, 0.8306], ["O", 0.913, 0.0366, 0.8184], ["Hf", 0.987, 0.6164, 0.7913], ["O", 0.5125, 0.6575, 0.6663], ["O", 0.0098, 0.2321, 0.5361], ["O", 0.1635, 0.5797, 0.8182], ["O", 0.0363, 0.2119, 0.9561], ["B", 0.7356, 0.2318, 0.6167], ["O", 0.278, 0.3055, 0.4796], ["O", 0.5857, 0.1838, 0.5244], ["O", 0.6909, 0.6273, 0.5668], ["O", 0.5419, 0.8563, 0.6462], ["O", 0.0208, 0.9602, 0.5609], ["O", 0.1255, 0.1334, 0.4543], ["O", 0.1109, 0.3713, 0.6939], ["O", 0.2346, 0.7259, 0.6335], ["O", 0.1677, 0.1883, 0.8761], ["O", 0.917, 0.8729, 0.7259], ["O", 0.6992, 0.2648, 0.5781], ["B", 0.6869, 0.2407, 0.5364], ["O", 0.6123, 0.6199, 0.4574], ["O", 0.7257, 0.0265, 0.7617], ["O", 0.1621, 0.8973, 0.6938], ["O", 0.7466, 0.678, 0.9292], ["O", 0.381, 0.8691, 0.9853], ["O", 0.9557, 0.7308, 0.5328], ["B", 0.6953, 0.74, 0.5812], ["B", 0.4208, 0.3507, 0.7726], ["Hf", 0.9366, 0.3828, 0.5182], ["O", 0.0167, 0.4343, 0.7708], ["Hf", 0.572, 0.774, 0.8176], ["O", 0.0134, 0.0749, 0.7528], ["O", 0.2289, 0.0291, 0.9592], ["O", 0.4467, 0.5466, 0.8894], ["O", 0.0847, 0.9308, 0.8011], ["B", 0.5048, 0.9638, 0.6285], ["O", 0.5306, 0.5939, 0.8102], ["Hf", 0.3257, 0.9956, 0.6991], ["O", 0.7631, 0.8058, 0.4829], ["O", 0.5029, 0.4051, 0.7471], ["Hf", 0.4645, 0.0479, 0.7839]]}, "definitions": "The barrier for holes is the channel's valence edge less the insulator's, and that for electrons is the insulator's conduction edge less the channel's. By our own rule, the glass's valence edge passes over one filled level for every 20 anions, which in oxides usually puts it 0.2 to 0.7 eV under the highest, and with nitrogen can put it further. Its conduction edge passes over up to as many empty levels that are spread over fewer than ten atoms.", "run_times": ["r²SCAN and HSE06 on the channel's crystal in our DFT code (8 atoms): 227 s on 16 vCPUs (AMD EPYC).", "melt, quench and vibrations of the glass with PET-MAD, 6 runs (110 atoms): 899 to 1,088 s each on 4 vCPUs (Intel Xeon).", "r²SCAN relaxation of the glass in our DFT code, 6 runs (110 atoms): 247 to 1,365 s each on 16 vCPUs (AMD EPYC, Intel Xeon).", "levels of the glass in our DFT code, once with HSE06 and twice with dielectric-dependent PBE0, 6 runs (110 atoms): 320 to 625 s each on 16 vCPUs (AMD EPYC, Intel Xeon).", "melt and quench of the insulator on the channel with PET-MAD, 10 runs (236 atoms): 1,027 to 1,796 s each on 16 vCPUs (AMD EPYC).", "r²SCAN relaxation of the stack in our DFT code, 10 runs (236 atoms): 247 to 826 s each on 16 vCPUs (AMD EPYC, Intel Xeon)."]}